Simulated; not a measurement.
{"title": "Electromigration: the electrons' wind on Al as it jumps into a vacancy of Al3Ni", "method": "Plane-wave PAW DFT, at 570 eV with a Fermi–Dirac smearing of 0.1 eV and no spin–orbit coupling, in a cell of 128 sites at the cold lattice. r²SCAN relaxed this named jump's ends, from shaken starts, and its path, by a nudged elastic band of five images that also tried three routes to the side, and searched its start and top for lower electronic states. Other routes through the crystal weren't searched here. On a spline through that band, and with no further relaxation, 9 images gave self-consistent Hamiltonians on 4×4×4 k-points, which the program projected on s, p and d orbitals on 2×2×2. The highest energy is that of a parabola through the top three. The wind is from our own script, and not from that program. It sets each Hamiltonian into the infinite crystal, solves for the scattered waves at the Fermi level (broadened by 0.06 eV) to all orders, fills them as a current would with one relaxation time for all, and sums their work on the atom and its yielding neighbours. Between images it interpolates the Hamiltonians by a cubic, and takes more points of that wherever the force peaks. PBEsol, RPBE and LAK take the same path, scaled to each one's own volume of the crystal, and start from the same spin state. This is a jump in the bulk, whereas atoms in a thin line mostly move along its boundaries and faces. LAK's energies aren't given.", "our tests": "From cells of 64 sites to ones of 108 or 125, r²SCAN's K changed by 1 to 11% for the own atoms of Al, Cu and Mo, by 9 µΩ·cm (over half of a value near zero) for Rh's, and by 40% for Ni in NiAl. From about 100 sites to twice as many, it changed by 7% for that jump and by 4% for one of Al in CuAl2. Twice as many images changed it by 2% or less for Mn in Cu and Nb in Al3Nb, by 3 and 12 µΩ·cm (17% and nearly all, of values near zero) for Ir in IrAl and Rh in RhSi, and by 6 to 48% for Co in Cu, Rh, Ir, W and Co2Si, whose electronic state seems to switch on the way. A band of 11 images changed it by at most 5% in five crooked jumps, and twice the broadening raised Mo's by 11%. On unrelaxed jumps in PBEsol, a rough second route through the program's own linear response gave the force at the top within about 15% in Cu and Al and 35% in Mo. The single relaxation time is untested, and matters most where electrons and holes nearly cancel.", "lab check": "This method missed its lab check. Against 14 firmly measured effective charges times resistivities, nearly all in noble or simple metals, the main method had the wrong sign in 1 (sodium, whose cold cell distorted), and erred by a factor of 1.7 on average, with a wrong sign counted as tenfold. Against 14 less certain ones it had the wrong sign in 4, and the factor was 3.3. In transition metals its sign was wrong in 3 of 4. Most measurements include the direct force, and laboratories differ severalfold. We found none for Ru, Mo, Rh, Ir, W or a compound.", "host": {"formula": "Al3Ni", "structure": "space group Pnma", "space group": "Pnma (62)", "a, b and c in r²SCAN, Å": [6.581, 7.308, 4.77]}, "jump": {"sites": "from the Al site 4c to the Al site 8d", "length, Å": 2.78, "in units of a, b and c": [0.16, 0.19, 0.45], "its path, in r²SCAN": "With its copies this jump leads only among a few sites, so it carries no matter by itself."}, "result": {"about": "K is the current's work over the whole jump, divided by the jump's length, the charge e and the current density. It's negative where the atom is pushed along the electrons' flow, towards the anode, and K over the metal's resistivity is the wind's part of this jump's effective charge Z*. The field's direct force isn't in it. An element's measured Z* combines all the jumps that carry it through the crystal, and a solute's also has the flow of vacancies around it.", "the wind's coefficient K, in µΩ·cm, for a current along the jump": {"r²SCAN": -142, "PBEsol": -130, "RPBE": -134, "LAK": -152}, "K with the Fermi level 0.05 eV lower and higher, in r²SCAN": [-144, -137], "direction": "As calculated, with the current along the jump, the wind pushes it along the electrons' flow in each method, and their range is 16% of their mean. K's real sign may be the opposite, since this method often had the wrong sign against the few, uncertain measurements in transition metals.", "K for other currents, over the jump's length in their direction, in r²SCAN": {"along b": -141, "along c": -117}, "the size of its mean force at 10 MA/cm², in r²SCAN, eV/µm": 0.14, "the highest energy over the start, with no current, eV": {"r²SCAN": 0.45, "PBEsol": 0.5, "RPBE": 0.44}, "rates": {"about": "The common logarithm of (kT/h) exp(−E/kT), per second, for this jump once the vacancy is there, with the highest energy as E. The prefactor is assumed, so it may be a power of ten or two off. In our tests, larger cells changed such barriers by up to 7%, or by up to about 2.5 powers of ten at 105 °C.", "105 °C": {"r²SCAN": 6.9, "PBEsol": 6.2, "RPBE": 7.0}, "400 °C": {"r²SCAN": 9.8, "PBEsol": 9.4, "RPBE": 9.9}}, "the highest energy over the end, for the jump back, eV": {"r²SCAN": 0.56, "PBEsol": 0.52, "RPBE": 0.5}}, "along the path, in r²SCAN": {"the atom's progress along the jump at each image, Å": [0.16, 0.45, 0.76, 1.08, 1.4, 1.73, 2.05, 2.35, 2.62], "energy at each image, eV": [0.0, 0.09, 0.27, 0.42, 0.45, 0.38, 0.19, -0.02, -0.11], "K in each stretch between images, µΩ·cm": [-156, -153, -165, -178, -176, -167, -150, -132], "its nearest atoms in r²SCAN, Å": {"at the start": ["1 Ni at 2.43", "1 Ni at 2.51", "1 Ni at 2.62", "1 Al at 2.73", "1 Al at 2.79", "1 Al at 2.83", "2 Al at 2.90"], "at the top": ["1 Ni at 2.33", "1 Ni at 2.37", "1 Al at 2.60", "1 Al at 2.63", "1 Al at 2.67"]}, "the whole defect's resistivity, µΩ·cm per at.%": {"by our script, with Ziman's formula, along the jump": {"at the start": 22.0, "at the middle image": 25.7}, "at the start, as a mean over directions": {"by that formula": 21.6, "by the program's own solver, in r²SCAN": 20.3}}}, "series": ["The electrons' wind on the host atoms in conductors for wiring"], "structures, in r²SCAN": {"crystal": {"primitive vectors, Å": [[0.0, 0.0, 4.7698], [6.5805, 0.0, 0.0], [0.0, 7.3082, 0.0]], "atoms, Å": ["Al 0.0608 1.8271 4.3688", "Al 1.1233 3.2417 1.7423", "Al 1.1233 0.4124 1.7423", "Al 2.1669 4.0666 4.1272", "Al 4.4136 3.2417 0.6427", "Al 5.4572 6.8958 3.0276", "Al 4.4136 0.4124 0.6427", "Al 5.4572 4.0666 3.0276", "Al 2.1669 6.8958 4.1272", "Al 3.3511 1.8271 2.786", "Al 6.5197 5.4812 0.4011", "Al 3.2294 5.4812 1.9838", "Ni 5.7259 1.8271 2.1173", "Ni 2.4356 1.8271 0.2676", "Ni 0.8546 5.4812 2.6526", "Ni 4.1449 5.4812 4.5022"], "supercell, in primitive vectors": [[0, -2, 0], [-2, -1, -1], [2, 1, -1]]}, "the jump's two sites, Å": [[0.0608, 1.8271, 4.3688], [1.1233, 3.2417, 6.5121]], "the atom and its nearest at the start, from its first site": ["Al 0.035 0.131 0.107", "Ni 2.399 -0.047 0.655", "Ni -0.907 0.001 -2.216", "Ni -0.983 -0.045 2.514", "Al 1.044 -1.361 2.153", "Al -2.242 1.421 1.067", "Al -1.193 2.24 -1.321", "Al -2.239 -1.415 1.029", "Al 2.041 2.222 -0.068", "Al -1.173 -2.233 -1.333", "Al 1.072 1.411 -2.58", "Al 2.117 -2.261 -0.228", "Al 1.07 -1.407 -2.596", "Al -0.176 3.618 0.887", "Al 3.314 -0.006 -1.563", "Al -3.283 0.002 -1.569", "Al -0.123 -3.664 0.805", "Ni 0.794 3.643 -1.67", "Al -0.998 2.214 3.373", "Al -1.197 -2.262 3.414"], "the atom and its nearest at the top, from its first site": ["Al 0.298 0.888 1.006", "Ni -1.053 -0.059 2.646", "Ni 2.456 -0.026 0.677", "Al 2.165 2.242 -0.203", "Al 1.018 -1.381 2.121", "Al -2.318 1.41 1.116", "Al -0.121 3.644 0.842", "Al -1.144 2.16 -1.255", "Al -1.021 2.219 3.395", "Al -2.221 -1.383 1.034", "Ni 0.814 3.727 3.062", "Ni -0.935 -0.006 -2.313", "Al 1.062 1.391 -2.593", "Al 3.25 0.022 3.118", "Al 2.126 -2.237 -0.227", "Al 0.009 -0.031 4.78", "Ni 0.805 3.646 -1.711", "Ni -2.509 3.649 0.14", "Al 2.048 2.2 4.417", "Al 3.309 -0.018 -1.571", "Al 4.395 1.407 1.042"]}, "run_times": ["r²SCAN relaxation of the perfect crystal (16 atoms): 66 s on 8 vCPUs (AMD EPYC).", "r²SCAN relaxations and nudged elastic band in the DFT code (127 atoms): 4,304 s on 16 vCPUs (Intel Xeon 6975P-C).", "r²SCAN single points along a jump, with their models in local orbitals, in the DFT code (127 atoms): 4,560 s on 32 vCPUs (AMD EPYC 9755).", "PBEsol stresses of the perfect crystal, for its volume, in the DFT code (16 atoms): 97 s on 8 vCPUs (AMD EPYC).", "PBEsol single points along a jump, with their models in local orbitals, in the DFT code (127 atoms): 2,687 s on 32 vCPUs (Intel Xeon).", "RPBE stresses of the perfect crystal, for its volume, in the DFT code (16 atoms): 182 s on 8 vCPUs (Intel Xeon).", "RPBE single points along a jump, with their models in local orbitals, in the DFT code (127 atoms): 2,131 s on 32 vCPUs (AMD EPYC).", "LAK stresses of the perfect crystal, for its volume, in the DFT code (16 atoms): 187 s on 8 vCPUs (Intel Xeon).", "LAK single points along a jump, with their models in local orbitals, in the DFT code (127 atoms): 4,959 s on 32 vCPUs (AMD EPYC 9755).", "r²SCAN residual resistivity in the DFT code (127 atoms): 598 s on 16 vCPUs (AMD EPYC)."]}